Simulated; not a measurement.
{"formula": "C7H7N5O2S", "space_group": "P-1", "property": "relaxed structure and formation energy", "method": {"name": "r²SCAN+rVV10", "program": "dft", "known_error": "On molecular and organic crystals with hydrogen in our tests, none with a Hubbard U, it put 14 formation energies 0.1 eV per atom below their measured enthalpies, and made volumes 5% too small, on average. Its competing phases and elements may have used any of our builds. Put on one zero, their energies agreed within 0.13 meV per atom in nine of ten, but about one magnetic run in fifty ended in another state."}, "notes": ["The hull is built from a list of measured and predicted phases of these elements, in the same method. Most of those were relaxed by a learned potential and then loosely by DFT, which in a few left the potential's cell as it was.", "The formation energy leaves out zero-point energy, which matters with so much hydrogen, and in our tests those of compounds rich in N–H bonds lay 0.06 to 0.19 eV per atom below their measured enthalpies.", "The cohesive energy is relative to free atoms, and not to free molecules.", "An organic compound can lie far above the hull and still keep, since its bonds change only over high barriers.", "The groups are judged by their atoms' distances, and leave out bonds to metals.", "A label such as C1 counts that element's sites, in the structure's order.", "The formation energy is relative to graphite, H₂ molecules, O₂ molecules, N₂ molecules and orthorhombic S₈.", "Our list of phases has no other structure of this formula, so none was compared.", "In a crystal of molecules, the gap in r²SCAN+rVV10 was typically 35 to 45% narrower than by G₀W₀ in our tests."], "values": {"formation_energy_eV_per_atom": -0.087, "energy_above_hull_meV_per_atom": 310, "cohesive_energy_eV_per_atom": 4.77, "band_gap_eV": 3.91, "gap_is_direct": false, "least_direct_gap_eV": 3.97, "density_g_per_cm3": 1.66, "volume_Å3_per_atom": 10.25, "magnetic_order": "none", "covalent_groups_of_non_metals_per_formula_unit": {"C7H7N5O2S": 1}, "dimensions_of_bonding": 0, "is_polar": false, "nearest_neighbours_Å": {"H–N": 1.01, "C–H": 1.08, "N–N": 1.12, "C–N": 1.32, "C–C": 1.39, "O–S": 1.44}, "neighbours": {"C1": "2 C at 1.39 and 1.40 Å (121° apart) and 1 S at 1.77 Å", "C2, C3, C4, C5 and C6": "1 H at 1.08 Å and 2 C at 1.39 to 1.40 Å (C–C–C 119 to 121°)", "C7": "3 N (2 at 1.32 and 1 at 1.40 Å)", "H1, H2, H4, H6 and H7": "1 C at 1.08 Å", "H3": "1 N at 1.01 Å, facing 1 O at 2.01 Å (N–H···O 146°)", "H5": "1 N at 1.02 Å, facing 1 O at 1.90 Å (N–H···O 157°)", "O1 and O2": "1 S at 1.44 to 1.45 Å", "N1": "1 N at 1.12 Å", "N2": "2 H at 1.01 and 1.02 Å (119° apart) and 1 C at 1.32 Å", "N3": "2 N at 1.12 and 1.24 Å (172° apart)", "N4": "1 C at 1.32 Å and 1 S at 1.61 Å (C–N–S 122°)", "N5": "1 N at 1.24 Å and 1 C at 1.40 Å (N–N–C 115°)", "S": "2 O at 1.44 and 1.45 Å (117° apart), 1 N at 1.61 Å and 1 C at 1.77 Å"}, "lowest_mixture_of_other_formulas": [{"formula": "NH4CH2O2N", "space_group": "Ibam", "share_of_atoms": 0.393, "formation_energy_eV_per_atom": -0.731, "structure_is_from": "the Materials Project"}, {"formula": "C", "share_of_atoms": 0.282}, {"formula": "N2", "space_group": "P4_2/mnm", "share_of_atoms": 0.13, "formation_energy_eV_per_atom": -0.047, "structure_is_from": "the Materials Project"}, {"formula": "(NH4)2S5", "space_group": "P2_1/c", "share_of_atoms": 0.122, "formation_energy_eV_per_atom": -0.3, "structure_is_from": "the Materials Project"}, {"formula": "(NH4)2SO4", "space_group": "Pna2_1", "share_of_atoms": 0.073, "formation_energy_eV_per_atom": -0.92, "structure_is_from": "the Materials Project"}], "energy_above_that_mixture_meV_per_atom": 310}, "measured": ["Measured at an unlisted temperature: a = 7.040 Å, b = 7.171 Å, c = 10.367 Å, α = 90.27°, β = 99.00° and γ = 110.36° (Khan et al., Acta Crystallographica E, 2011; COD 2232022). The relaxed volume is 6.8% smaller. In the measured cell, the relaxed fractional coordinates put every atom but H within 0.29 Å of its measured place, and every H within 0.48 Å. A measured place of H is often rough, above all where it was found with X-rays, which hardly see H and put it too near the atom that it is bonded to.", "Measured: volume 10.99 Å³/atom (296 K, diffraction)."], "structure": {"cell": {"a": 6.78, "b": 7.105, "c": 10.136, "alpha": 88.13, "beta": 99.82, "gamma": 110.35}, "sites": [["C", "2i", -0.0007, 0.3205, 0.2181], ["C", "2i", 0.0129, 0.2501, 0.0941], ["C", "2i", 0.1528, 0.7724, 0.0123], ["C", "2i", 0.1759, 0.6303, 0.7635], ["C", "2i", 0.3284, 0.7229, 0.9945], ["C", "2i", 0.3399, 0.6518, 0.8712], ["C", "2i", 0.4053, 0.7227, 0.3609], ["H", "2i", 0.1447, 0.8281, 0.1087], ["H", "2i", 0.1492, 0.2097, 0.0823], ["H", "2i", 0.1363, 0.6785, 0.4413], ["H", "2i", 0.1877, 0.5789, 0.6667], ["H", "2i", 0.2842, 0.9268, 0.4127], ["H", "2i", 0.4574, 0.7397, 0.0773], ["H", "2i", 0.4762, 0.6138, 0.8564], ["O", "2i", 0.1233, 0.3576, 0.4762], ["O", "2i", 0.2821, 0.1784, 0.3447], ["N", "2i", 0.1526, 0.1693, 0.7614], ["N", "2i", 0.2649, 0.7787, 0.4093], ["N", "2i", 0.2853, 0.1545, 0.7145], ["N", "2i", 0.4023, 0.542, 0.3334], ["N", "2i", 0.4194, 0.1123, 0.6644], ["S", "2i", 0.2067, 0.3431, 0.3554]], "relaxed_in": "r²SCAN+rVV10", "before_relaxation": {"source": "a measured one from the Crystallography Open Database", "space_group": "P-1", "cell": {"a": 7.04, "b": 7.171, "c": 10.367, "alpha": 90.27, "beta": 99, "gamma": 110.36}, "sites": [["C", "2i", 0.0039, 0.3097, 0.2219], ["C", "2i", 0.0275, 0.252, 0.0991], ["C", "2i", 0.1289, 0.7752, 0.0055], ["C", "2i", 0.1735, 0.6594, 0.76], ["C", "2i", 0.3055, 0.7449, 0.9872], ["C", "2i", 0.3287, 0.6865, 0.8658], ["C", "2i", 0.3903, 0.7132, 0.3586], ["H", "2i", 0.115, 0.8141, 0.0882], ["H", "2i", 0.1475, 0.232, 0.0875], ["H", "2i", 0.154, 0.69, 0.4309], ["H", "2i", 0.1882, 0.6209, 0.6775], ["H", "2i", 0.27, 0.8942, 0.404], ["H", "2i", 0.4109, 0.7641, 0.0579], ["H", "2i", 0.4484, 0.6653, 0.8549], ["O", "2i", 0.1212, 0.3621, 0.4731], ["O", "2i", 0.2723, 0.1755, 0.3475], ["N", "2i", 0.1843, 0.1915, 0.7561], ["N", "2i", 0.2539, 0.7716, 0.4029], ["N", "2i", 0.3113, 0.1726, 0.7133], ["N", "2i", 0.3897, 0.5336, 0.3337], ["N", "2i", 0.4422, 0.1237, 0.6665], ["S", "2i", 0.2013, 0.3389, 0.3567]]}}, "notes_on_the_results": {"notes": ["DFT reaches this structure both by itself and after a learned potential has taken the relaxation's first steps. No distortion of lower symmetry was looked for, except any that an order of spins or orbitals brings, so the crystal may be unstable against one.", "Its volume ends 7% smaller than in the measured structure from which it began. The calculation leaves out thermal and zero-point expansion.", "The strongest bonds, judged by their lengths, form separate C₇H₇O₂N₅S groups, and the shortest contact between those is H–O at 1.90 Å. Between atoms other than H it is O–N at 2.86 Å.", "No moments survive from a start with parallel spins.", "The band gap is indirect, from the zone-boundary point k = (0.5, 0, 0) to a point near k = (0.07, 0.35, 0.05). The least direct gap lies at a point near k = (0.35, 0.12, 0.18). Here k is in the reciprocal axes of the conventional cell."]}, "run_times": {"relaxation_and_ground_state": ["The learned potential PET-MAD, first guess at the structure, which DFT may not use (44 atoms): 54 s on 4 vCPUs (AMD EPYC).", "r²SCAN+rVV10 single point, 2 runs (44 atoms, 24 k-points, spin-polarised): 13 to 24 s each on 16 vCPUs (Intel Xeon).", "r²SCAN+rVV10 relaxation, 4 runs (44 atoms): from 26 s (24 k-points, 2 steps) to 55 s (18 k-points, 13 steps) on 16 vCPUs (Intel Xeon), summing to 2.9 min.", "r²SCAN+rVV10 single point with band energies, 3 runs (44 atoms, 24 k-points): from 16 s (bands at 15 k-points) to 30 s (bands at 88 k-points) on 16 vCPUs (Intel Xeon), summing to 68 s.", "Together these used 78 vCPU-minutes."]}}